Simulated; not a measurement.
{"formula": "Ca2Au5Ga2", "space_group": "P4/mmm", "property": "relaxed structure and formation energy", "method": {"name": "r²SCAN", "program": "dft", "known_error": "On alloys and other crystals with few anions or none in our tests, it missed measured formation enthalpies by 0.05 eV per atom and volumes by 1.5% on average. Its competing phases and elements may have used any of our builds. Put on one zero, their energies agreed within 0.13 meV per atom in nine of ten, but about one magnetic run in fifty ended in another state."}, "notes": ["A learned potential took the relaxation's first steps, and DFT finished it. No distortion of lower symmetry was looked for, except any that an order of spins or orbitals brings, so the crystal may be unstable against one.", "The values with spin–orbit coupling rest on a further run, with no atom moved. All the others leave it out.", "The hull is built from a list of measured and predicted phases of these elements, in the same method. Most of those were relaxed by a learned potential and then loosely by DFT, which in a few left the potential's cell as it was.", "In our tests the cohesive energies of 22 transition metals missed by 0.4 eV per atom on average, and a compound carries its elements' errors in proportion.", "The states at the Fermi level are averaged over about 0.1 eV.", "A label such as Ca1 counts that element's sites, in the structure's order.", "The formation energy is relative to fcc Ca, fcc Au and α-Ga.", "Our list of phases has no other structure of this formula, so none was compared."], "values": {"formation_energy_eV_per_atom": -0.584, "energy_above_hull_meV_per_atom": 60, "cohesive_energy_eV_per_atom": 3.58, "band_gap_eV": 0.0, "states_at_fermi_level_per_eV_per_atom": 0.32, "unenhanced_sommerfeld_coefficient_mJ_per_K2_per_mol_of_atoms": 0.75, "density_g_per_cm3": 11.08, "volume_Å3_per_atom": 20.05, "magnetic_order": "none", "formation_energy_with_spin_orbit_eV_per_atom": -0.589, "band_gap_with_spin_orbit_eV": 0.0, "states_at_fermi_level_with_spin_orbit_per_eV_per_atom": 0.31, "dimensions_of_bonding": 3, "is_polar": false, "nearest_neighbours_Å": {"Ga–Ga": 2.49, "Au–Ga": 2.55, "Au–Au": 3.03, "Ca–Au": 3.03}, "neighbours": {"Ca1": "12 Au (8 at 3.03 and 4 at 3.16 Å) [cuboctahedron]", "Ca2": "8 Au at 3.34 Å and 8 Ga at 3.40 Å", "Au1": "8 Au at 3.03 Å, 4 Ca at 3.16 Å and 2 Ga at 3.28 Å", "Au2": "2 Ga at 2.55 Å (122° apart), 4 Ca (2 at 3.03 and 2 at 3.34 Å) and 6 Au (2 at 3.03 and 4 at 3.16 Å) [distorted cuboctahedron]", "Ga": "1 Ga at 2.49 Å, 5 Au (4 at 2.55 and 1 at 3.28 Å) and 4 Ca at 3.40 Å"}, "lowest_mixture_of_other_formulas": [{"formula": "CaAu3Ga", "space_group": "Pa-3", "share_of_atoms": 0.556, "formation_energy_eV_per_atom": -0.614, "structure_is_from": "the Materials Project"}, {"formula": "CaAu2Ga", "space_group": "Pnma", "share_of_atoms": 0.444, "formation_energy_eV_per_atom": -0.683, "structure_is_from": "OQMD"}], "energy_above_that_mixture_meV_per_atom": 60}, "structure": {"cell": {"a": 4.468, "c": 9.04}, "sites": [["Ca", "1a", 0, 0, 0], ["Ca", "1b", 0, 0, 0.5], ["Au", "1c", 0.5, 0.5, 0], ["Au", "4i", 0, 0.5, 0.2257], ["Ga", "2h", 0.5, 0.5, 0.3624]], "relaxed_in": "r²SCAN", "before_relaxation": {"source": "a calculated one from the Alexandria database", "space_group": "P4/mmm", "cell": {"a": 4.494, "c": 9.226}, "sites": [["Ca", "1a", 0, 0, 0], ["Ca", "1b", 0, 0, 0.5], ["Au", "1c", 0.5, 0.5, 0], ["Au", "4i", 0, 0.5, 0.2255], ["Ga", "2h", 0.5, 0.5, 0.3638]]}}, "notes_on_the_results": {"notes": ["No lower state came from starting with parallel spins."]}, "run_times": {"relaxation_and_ground_state": ["The learned potential PET-MAD, first guess at the structure, which DFT may not use (9 atoms): 11 s on 4 vCPUs (AMD EPYC).", "r²SCAN single point, 5 runs (9 atoms): from 9 s (75 k-points, spin-polarised) to 18 s (486 k-points) on 4 vCPUs (AMD EPYC), summing to 65 s.", "r²SCAN relaxation (9 atoms, 192 k-points, 5 steps): 14 s on 4 vCPUs (AMD EPYC).", "r²SCAN relaxation (9 atoms, 486 k-points, 6 steps): 15 s on 16 vCPUs (AMD EPYC).", "r²SCAN single point with band energies (9 atoms, 294 k-points, bands at 126 k-points): 9 s on 16 vCPUs (AMD EPYC).", "r²SCAN single point with density of states (9 atoms, 128 k-points, 1,024-point k-mesh for the density of states): 22 s on 4 vCPUs (AMD EPYC).", "r²SCAN+SOC single point with density of states (9 atoms, 128 k-points, 1,024-point k-mesh for the density of states): 28 s on 16 vCPUs (AMD EPYC).", "Together these used 21 vCPU-minutes."]}}